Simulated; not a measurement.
{"material": "amorphous Ca₀.₇Al₀.₃O₀.₈₄N₀.₂₁ on GaN", "family": "amorphous insulators on GaN and silicon carbide", "design": {"channel": "GaN", "host": "Ca", "guest": "Al", "share": 0.3, "nitrogen": 0.2}, "what": "one periodic stack of amorphous Ca₀.₇Al₀.₃O₀.₈₄N₀.₂₁ and GaN(0001), with two interfaces", "formula": "Al18Ca42Ga120H18N134O57", "method": "Quenched from the melt with the learned potential PET-MAD, and partly relaxed in r²SCAN with the channel's inner planes held. The barriers use this stack's line-up, HSE06 edges for the channel, and dielectric-dependent PBE0 edges for the vibrating glass. The channel is two mirrored halves, whose backs are capped with hydrogen and face each other across a gap.", "check_against_measurements": {"summary": "Barriers for holes were compared with 18 photoemission values from three groups, mostly of simple oxides on GaN. A change of insulator within one group's values was 0.63 eV off, against 1.03 eV for predicting no change, but among the metal oxides alone it was hardly better than predicting no change. Barriers for electrons failed the same check (1.6 eV off, no better than no change), and oxynitrides, the interface's own dipole and the other properties are unchecked.", "properties": {"barrier for holes": {"bar": "missed, with an error in a change of 0.63 eV, where 0.5 was allowed and predicting no change gives 1.03", "least_change_taken_as_resolved": "0.65 eV"}}, "failed": {"barrier for electrons": "an error in a change of 1.63 eV, against a bar of 0.50 and 1.60 for predicting no change"}}, "known_limit": "Against 12 measured cases on GaN and SiC, ten of this method's conduction edges were within about 0.8 eV, as often high as low. MgO's was about 3 eV too low, and that of an oxide of Al and Ti 1.5 eV too high. So a change in the barrier for electrons between insulators was no better than predicting none.", "caveats": ["By our own rule, a cell is partly crystallised if its cations' strongest Bragg peak is over half a perfect crystal's. Glassy ones have 0.15 to 0.4 of it, and some lie between.", "The hybrid's gaps of these glasses can miss those of real films by about 2 eV either way. Silica's is 9.9 eV against a measured 8.9 (Afanas'ev and Stesmans, 2000), and MgO's barriers on GaN are 2.3 eV for holes and 0.1 for electrons, against a measured 1.2 and 2.8 (Supardan and colleagues, 2019)."], "quench_ps": 13.8, "partly_crystallised": false, "strongest_bragg_peak_of_the_cations": 0.257, "barriers_ev": {"electrons": 1.929, "holes": -1.245}, "r2scan_gap_at_one_k_point_ev": 0.681, "largest_force_left_ev_angstrom": 0.235, "structure_from_learned_potential": {"lattice_angstrom": [[9.567, 5.524, 0.0], [-9.567, 5.524, 0.0], [0.0, 0.0, 50.676]], "sites_fractional": [["Ga", 0.0085, 0.5033, 0.5566], ["Ga", 0.1746, 0.8319, 0.5556], ["Ga", 0.0029, 0.0005, 0.5457], ["Ga", 0.1704, 0.3368, 0.5542], ["Ga", 0.339, 0.6684, 0.5516], ["Ga", 0.3327, 0.1607, 0.5568], ["Ga", 0.5022, 0.5039, 0.5537], ["Ga", 0.6617, 0.8279, 0.5516], ["Ga", 0.5039, 0.0001, 0.5571], ["Ga", 0.671, 0.3362, 0.5467], ["Ga", 0.8353, 0.6791, 0.5527], ["Ga", 0.8406, 0.1701, 0.5551], ["N", 0.1685, 0.6669, 0.5407], ["N", 0.3376, 0.9998, 0.5425], ["N", 0.1717, 0.1692, 0.5415], ["N", 0.3361, 0.4985, 0.5404], ["N", 0.5023, 0.8394, 0.54], ["N", 0.499, 0.3313, 0.5423], ["N", 0.6663, 0.6643, 0.539], ["N", 0.8334, 0.998, 0.5406], ["N", 0.6699, 0.1672, 0.5416], ["N", 0.8393, 0.5075, 0.5428], ["N", 0.0102, 0.836, 0.5405], ["N", 0.0045, 0.3375, 0.5408], ["Ga", 0.1665, 0.6665, 0.5026], ["Ga", 0.3341, 0.9995, 0.5036], ["Ga", 0.1698, 0.1697, 0.5019], ["Ga", 0.3335, 0.4999, 0.5022], ["Ga", 0.4996, 0.8346, 0.5021], ["Ga", 0.4978, 0.333, 0.5023], ["Ga", 0.6661, 0.666, 0.5015], ["Ga", 0.8314, 1.0, 0.5015], ["Ga", 0.6664, 0.1637, 0.5023], ["Ga", 0.8369, 0.5027, 0.5023], ["Ga", 0.0022, 0.832, 0.5014], ["Ga", 0.0008, 0.3345, 0.5029], ["N", 0.0, 0.5, 0.4898], ["N", 0.1667, 0.8333, 0.4898], ["N", 0.0, 0.0, 0.4898], ["N", 0.1667, 0.3333, 0.4898], ["N", 0.3333, 0.6667, 0.4898], ["N", 0.3333, 0.1667, 0.4898], ["N", 0.5, 0.5, 0.4898], ["N", 0.6667, 0.8333, 0.4898], ["N", 0.5, 0.0, 0.4898], ["N", 0.6667, 0.3333, 0.4898], ["N", 0.8333, 0.6667, 0.4898], ["N", 0.8333, 0.1667, 0.4898], ["Ga", 0.0, 0.5, 0.4512], ["Ga", 0.1667, 0.8333, 0.4512], ["Ga", 0.0, 0.0, 0.4512], ["Ga", 0.1667, 0.3333, 0.4512], ["Ga", 0.3333, 0.6667, 0.4512], ["Ga", 0.3333, 0.1667, 0.4512], ["Ga", 0.5, 0.5, 0.4512], ["Ga", 0.6667, 0.8333, 0.4512], ["Ga", 0.5, 0.0, 0.4512], ["Ga", 0.6667, 0.3333, 0.4512], ["Ga", 0.8333, 0.6667, 0.4512], ["Ga", 0.8333, 0.1667, 0.4512], ["N", 0.1667, 0.6667, 0.4385], ["N", 0.3333, 1.0, 0.4385], ["N", 0.1667, 0.1667, 0.4385], ["N", 0.3333, 0.5, 0.4385], ["N", 0.5, 0.8333, 0.4385], ["N", 0.5, 0.3333, 0.4385], ["N", 0.6667, 0.6667, 0.4385], ["N", 0.8333, 1.0, 0.4385], ["N", 0.6667, 0.1667, 0.4385], ["N", 0.8333, 0.5, 0.4385], ["N", 0.0, 0.8333, 0.4385], ["N", 1.0, 0.3333, 0.4385], ["Ga", 0.1667, 0.6667, 0.3999], ["Ga", 0.3333, 1.0, 0.3999], ["Ga", 0.1667, 0.1667, 0.3999], ["Ga", 0.3333, 0.5, 0.3999], ["Ga", 0.5, 0.8333, 0.3999], ["Ga", 0.5, 0.3333, 0.3999], ["Ga", 0.6667, 0.6667, 0.3999], ["Ga", 0.8333, 1.0, 0.3999], ["Ga", 0.6667, 0.1667, 0.3999], ["Ga", 0.8333, 0.5, 0.3999], ["Ga", 0.0, 0.8333, 0.3999], ["Ga", 1.0, 0.3333, 0.3999], ["N", 0.0, 0.5, 0.3873], ["N", 0.1667, 0.8333, 0.3873], ["N", 0.0, 0.0, 0.3873], ["N", 0.1667, 0.3333, 0.3873], ["N", 0.3333, 0.6667, 0.3873], ["N", 0.3333, 0.1667, 0.3873], ["N", 0.5, 0.5, 0.3873], ["N", 0.6667, 0.8333, 0.3873], ["N", 0.5, 0.0, 0.3873], ["N", 0.6667, 0.3333, 0.3873], ["N", 0.8333, 0.6667, 0.3873], ["N", 0.8333, 0.1667, 0.3873], ["Ga", 0.0, 0.5, 0.3487], ["Ga", 0.1667, 0.8333, 0.3487], ["Ga", 0.0, 0.0, 0.3487], ["Ga", 0.1667, 0.3333, 0.3487], ["Ga", 0.3333, 0.6667, 0.3487], ["Ga", 0.3333, 0.1667, 0.3487], ["Ga", 0.5, 0.5, 0.3487], ["Ga", 0.6667, 0.8333, 0.3487], ["Ga", 0.5, 0.0, 0.3487], ["Ga", 0.6667, 0.3333, 0.3487], ["Ga", 0.8333, 0.6667, 0.3487], ["Ga", 0.8333, 0.1667, 0.3487], ["N", 0.1667, 0.6667, 0.336], ["N", 0.3333, 1.0, 0.336], ["N", 0.1667, 0.1667, 0.336], ["N", 0.3333, 0.5, 0.336], ["N", 0.5, 0.8333, 0.336], ["N", 0.5, 0.3333, 0.336], ["N", 0.6667, 0.6667, 0.336], ["N", 0.8333, 1.0, 0.336], ["N", 0.6667, 0.1667, 0.336], ["N", 0.8333, 0.5, 0.336], ["N", 0.0, 0.8333, 0.336], ["N", 1.0, 0.3333, 0.336], ["H", 0.3333, 1.0, 0.3159], ["H", 0.1667, 0.1667, 0.3159], ["H", 0.3333, 0.5, 0.3159], ["H", 0.5, 0.8333, 0.3159], ["H", 0.6667, 0.6667, 0.3159], ["H", 0.6667, 0.1667, 0.3159], ["H", 0.8333, 0.5, 0.3159], ["H", 0.0, 0.8333, 0.3159], ["H", 1.0, 0.3333, 0.3159], ["Ga", 0.006, 0.5042, 0.0061], ["Ga", 0.1618, 0.8285, 0.9976], ["Ga", 0.9991, 0.9982, 0.9981], ["Ga", 0.172, 0.3419, 0.0015], ["Ga", 0.3543, 0.6728, 0.9998], ["Ga", 0.3296, 0.1737, 0.9973], ["Ga", 0.5037, 0.5303, 0.9987], ["Ga", 0.6476, 0.8213, 0.9997], ["Ga", 0.4886, 0.0026, 1.0], ["Ga", 0.665, 0.338, 0.006], ["Ga", 0.8288, 0.6686, 0.9991], ["Ga", 0.8208, 0.1611, 0.9996], ["N", 0.177, 0.6682, 0.012], ["N", 0.3216, 0.0045, 0.0118], ["N", 0.1622, 0.1685, 0.0119], ["N", 0.3316, 0.5003, 0.0152], ["N", 0.4993, 0.8478, 0.0148], ["N", 0.4994, 0.3457, 0.0093], ["N", 0.6722, 0.6719, 0.015], ["N", 0.8268, 0.9946, 0.0103], ["N", 0.6602, 0.1693, 0.0132], ["N", 0.8367, 0.5029, 0.0126], ["N", 0.9978, 0.8327, 0.0117], ["N", 0.9951, 0.33, 0.0119], ["Ga", 0.1712, 0.6697, 0.0514], ["Ga", 0.3314, 0.0004, 0.0504], ["Ga", 0.1658, 0.1659, 0.0507], ["Ga", 0.3336, 0.5005, 0.0523], ["Ga", 0.5004, 0.835, 0.052], ["Ga", 0.497, 0.335, 0.0509], ["Ga", 0.6672, 0.6674, 0.052], ["Ga", 0.8323, 0.9974, 0.05], ["Ga", 0.6654, 0.1646, 0.052], ["Ga", 0.8339, 0.5023, 0.0525], ["Ga", 0.0, 0.8338, 0.0504], ["Ga", 0.9996, 0.3312, 0.0517], ["N", 0.0, 0.5, 0.0639], ["N", 0.1667, 0.8333, 0.0639], ["N", 0.0, 0.0, 0.0639], ["N", 0.1667, 0.3333, 0.0639], ["N", 0.3333, 0.6667, 0.0639], ["N", 0.3333, 0.1667, 0.0639], ["N", 0.5, 0.5, 0.0639], ["N", 0.6667, 0.8333, 0.0639], ["N", 0.5, 0.0, 0.0639], ["N", 0.6667, 0.3333, 0.0639], ["N", 0.8333, 0.6667, 0.0639], ["N", 0.8333, 0.1667, 0.0639], ["Ga", 0.0, 0.5, 0.1025], ["Ga", 0.1667, 0.8333, 0.1025], ["Ga", 0.0, 0.0, 0.1025], ["Ga", 0.1667, 0.3333, 0.1025], ["Ga", 0.3333, 0.6667, 0.1025], ["Ga", 0.3333, 0.1667, 0.1025], ["Ga", 0.5, 0.5, 0.1025], ["Ga", 0.6667, 0.8333, 0.1025], ["Ga", 0.5, 0.0, 0.1025], ["Ga", 0.6667, 0.3333, 0.1025], ["Ga", 0.8333, 0.6667, 0.1025], ["Ga", 0.8333, 0.1667, 0.1025], ["N", 0.1667, 0.6667, 0.1151], ["N", 0.3333, 1.0, 0.1151], ["N", 0.1667, 0.1667, 0.1151], ["N", 0.3333, 0.5, 0.1151], ["N", 0.5, 0.8333, 0.1151], ["N", 0.5, 0.3333, 0.1151], ["N", 0.6667, 0.6667, 0.1151], ["N", 0.8333, 1.0, 0.1151], ["N", 0.6667, 0.1667, 0.1151], ["N", 0.8333, 0.5, 0.1151], ["N", 0.0, 0.8333, 0.1151], ["N", 1.0, 0.3333, 0.1151], ["Ga", 0.1667, 0.6667, 0.1538], ["Ga", 0.3333, 1.0, 0.1538], ["Ga", 0.1667, 0.1667, 0.1538], ["Ga", 0.3333, 0.5, 0.1538], ["Ga", 0.5, 0.8333, 0.1538], ["Ga", 0.5, 0.3333, 0.1538], ["Ga", 0.6667, 0.6667, 0.1538], ["Ga", 0.8333, 1.0, 0.1538], ["Ga", 0.6667, 0.1667, 0.1538], ["Ga", 0.8333, 0.5, 0.1538], ["Ga", 0.0, 0.8333, 0.1538], ["Ga", 1.0, 0.3333, 0.1538], ["N", 0.0, 0.5, 0.1664], ["N", 0.1667, 0.8333, 0.1664], ["N", 0.0, 0.0, 0.1664], ["N", 0.1667, 0.3333, 0.1664], ["N", 0.3333, 0.6667, 0.1664], ["N", 0.3333, 0.1667, 0.1664], ["N", 0.5, 0.5, 0.1664], ["N", 0.6667, 0.8333, 0.1664], ["N", 0.5, 0.0, 0.1664], ["N", 0.6667, 0.3333, 0.1664], ["N", 0.8333, 0.6667, 0.1664], ["N", 0.8333, 0.1667, 0.1664], ["Ga", 0.0, 0.5, 0.205], ["Ga", 0.1667, 0.8333, 0.205], ["Ga", 0.0, 0.0, 0.205], ["Ga", 0.1667, 0.3333, 0.205], ["Ga", 0.3333, 0.6667, 0.205], ["Ga", 0.3333, 0.1667, 0.205], ["Ga", 0.5, 0.5, 0.205], ["Ga", 0.6667, 0.8333, 0.205], ["Ga", 0.5, 0.0, 0.205], ["Ga", 0.6667, 0.3333, 0.205], ["Ga", 0.8333, 0.6667, 0.205], ["Ga", 0.8333, 0.1667, 0.205], ["N", 0.1667, 0.6667, 0.2176], ["N", 0.3333, 1.0, 0.2176], ["N", 0.1667, 0.1667, 0.2176], ["N", 0.3333, 0.5, 0.2176], ["N", 0.5, 0.8333, 0.2176], ["N", 0.5, 0.3333, 0.2176], ["N", 0.6667, 0.6667, 0.2176], ["N", 0.8333, 1.0, 0.2176], ["N", 0.6667, 0.1667, 0.2176], ["N", 0.8333, 0.5, 0.2176], ["N", 0.0, 0.8333, 0.2176], ["N", 1.0, 0.3333, 0.2176], ["H", 0.3333, 1.0, 0.2378], ["H", 0.1667, 0.1667, 0.2378], ["H", 0.3333, 0.5, 0.2378], ["H", 0.5, 0.8333, 0.2378], ["H", 0.6667, 0.6667, 0.2378], ["H", 0.6667, 0.1667, 0.2378], ["H", 0.8333, 0.5, 0.2378], ["H", 0.0, 0.8333, 0.2378], ["H", 1.0, 0.3333, 0.2378], ["O", 0.7182, 0.5336, 0.6212], ["O", 0.7157, 0.1022, 0.8552], ["O", 0.3084, 0.8936, 0.8471], ["Ca", 0.8006, 0.9484, 0.7482], ["O", 0.8938, 0.5985, 0.7026], ["Ca", 0.3337, 0.2917, 0.8882], ["O", 0.3316, 0.2313, 0.7138], ["Ca", 0.6842, 0.7115, 0.7917], ["Ca", 0.696, 0.1824, 0.6168], ["Ca", 0.7281, 0.0522, 0.8105], ["Ca", 0.4933, 0.4243, 0.7317], ["O", 0.6766, 0.3012, 0.9203], ["N", 0.1492, 0.2503, 0.807], ["O", 0.4615, 0.9986, 0.9651], ["O", 0.9608, 0.5672, 0.768], ["O", 0.1755, 0.3042, 0.8646], ["O", 0.32, 0.2083, 0.9607], ["Ca", 0.1109, 0.4226, 0.8393], ["N", 0.1194, 0.0982, 0.7603], ["Ca", 0.3314, 0.9885, 0.6226], ["Ca", 0.1808, 0.8303, 0.6842], ["Ca", 0.7402, 0.6152, 0.6629], ["Al", 0.917, 0.8651, 0.8315], ["Ca", 0.287, 0.057, 0.74], ["O", 0.2214, 0.8695, 0.7942], ["O", 0.989, 0.7476, 0.651], ["N", 0.445, 0.4718, 0.9215], ["Ca", 0.1524, 0.9423, 0.8707], ["Al", 0.0125, 0.0949, 0.7881], ["Al", 0.3511, 0.7183, 0.6713], ["O", 0.5216, 0.1767, 0.6412], ["Ca", 0.7208, 0.8843, 0.6741], ["O", 0.5168, 0.5172, 0.5898], ["O", 0.5008, 0.7191, 0.6836], ["N", 0.7169, 0.0466, 0.716], ["Ca", 0.3481, 0.0739, 0.8124], ["O", 0.1695, 0.219, 0.9224], ["O", 0.195, 0.3794, 0.9654], ["O", 0.5612, 0.1016, 0.7987], ["O", 0.4389, 0.9799, 0.7447], ["O", 0.7398, 0.7406, 0.8356], ["Al", 0.0135, 0.3357, 0.6022], ["O", 0.2985, 0.4107, 0.7553], ["O", 0.9426, 0.3458, 0.8717], ["O", 0.9153, 0.9139, 0.7978], ["N", 0.5002, 0.6784, 0.9753], ["O", 0.8822, 0.3215, 0.8172], ["Ca", 0.4231, 0.8744, 0.7819], ["Al", 0.7987, 0.2872, 0.8489], ["O", 0.0193, 0.3201, 0.6368], ["Ca", 0.7049, 0.59, 0.8667], ["N", 0.8106, 0.3247, 0.688], ["Ca", 0.3032, 0.8674, 0.936], ["O", 0.3584, 0.3486, 0.6396], ["Ca", 0.1778, 0.176, 0.6212], ["O", 0.0243, 0.0112, 0.9607], ["Ca", 0.9438, 0.1441, 0.8764], ["O", 0.5157, 0.0069, 0.5934], ["Al", 0.7461, 0.4253, 0.7043], ["O", 0.1987, 0.63, 0.6924], ["Ca", 0.3417, 0.5085, 0.6188], ["Ca", 0.9051, 0.546, 0.8155], ["Al", 0.308, 0.3553, 0.9434], ["O", 0.879, 0.1297, 0.7776], ["Al", 0.7953, 0.5491, 0.7592], ["N", 0.1846, 0.9614, 0.9156], ["O", 0.0988, 0.835, 0.7258], ["O", 0.9004, 0.8499, 0.689], ["Ca", 0.9596, 0.7767, 0.9376], ["Al", 0.2033, 0.6652, 0.6041], ["O", 0.8419, 0.7436, 0.5866], ["N", 0.9693, 0.0273, 0.6415], ["Ca", 0.5962, 0.3253, 0.81], ["Al", 0.8686, 0.2241, 0.7079], ["Ca", 0.0359, 0.838, 0.7701], ["Al", 0.9172, 0.7574, 0.7166], ["Ca", 0.054, 0.5672, 0.7277], ["O", 0.7418, 0.0663, 0.6477], ["O", 0.323, 0.1493, 0.5926], ["O", 0.3121, 0.1667, 0.8491], ["O", 0.498, 0.8902, 0.9117], ["O", 0.9814, 0.3343, 0.734], ["N", 0.008, 0.0213, 0.8509], ["Ca", 0.945, 0.6574, 0.6115], ["Ca", 0.3968, 0.2442, 0.6727], ["O", 0.1748, 0.8057, 0.5923], ["O", 0.9899, 0.2064, 0.6872], ["O", 0.0165, 0.7735, 0.8344], ["O", 0.4072, 0.8996, 0.6797], ["O", 0.4088, 0.2508, 0.782], ["Ca", 0.4952, 0.8564, 0.7185], ["Ca", 0.0019, 0.2037, 0.9488], ["Ca", 0.6076, 0.1131, 0.6766], ["O", 0.7837, 0.6342, 0.9648], ["O", 0.6977, 0.3939, 0.7393], ["O", 0.3444, 0.6695, 0.5873], ["Al", 0.1797, 0.0783, 0.9391], ["N", 0.8071, 0.7155, 0.7466], ["Ca", 0.5161, 0.8291, 0.6165], ["O", 0.6668, 0.7449, 0.6342], ["Al", 0.6744, 0.6582, 0.6047], ["O", 0.7179, 0.524, 0.7907], ["O", 0.1428, 0.612, 0.8204], ["O", 0.6049, 0.4332, 0.6903], ["Al", 0.0167, 0.9182, 0.6593], ["O", 0.615, 0.8599, 0.7776], ["O", 0.8151, 0.6268, 0.9054], ["Al", 0.1649, 0.1848, 0.8399], ["Ca", 0.5092, 0.7007, 0.9302], ["Ca", 0.5014, 0.9855, 0.8726], ["O", 0.1702, 0.3376, 0.5909], ["Ca", 0.1456, 0.2557, 0.7238], ["Al", 0.2628, 0.2716, 0.7771], ["Ca", 0.65, 0.1579, 0.7529], ["N", 0.8622, 0.1741, 0.5909], ["Ca", 0.023, 0.4811, 0.6653], ["O", 0.6423, 0.7991, 0.5867], ["Al", 0.933, 0.1587, 0.6545], ["Ca", 0.8347, 0.9607, 0.6065], ["Ca", 0.6286, 0.1038, 0.9371], ["Ca", 0.8443, 0.4447, 0.8949], ["N", 0.7267, 0.4061, 0.8513], ["Al", 0.1782, 0.7804, 0.8249], ["O", 0.1234, 0.77, 0.9638], ["Ca", 0.5134, 0.3378, 0.6143], ["Ca", 0.6479, 0.4737, 0.9352], ["N", 0.2804, 0.6847, 0.6372], ["Ca", 0.0132, 0.3647, 0.7783], ["O", 0.2051, 0.0154, 0.6584], ["O", 0.8053, 0.159, 0.964], ["N", 0.0306, 0.5082, 0.5942]]}, "structure_after_r2scan": {"lattice_angstrom": [[9.567, 5.524, 0.0], [-9.567, 5.524, 0.0], [0.0, 0.0, 50.676]], "sites_fractional": [["Ga", 0.007, 0.5012, 0.5567], ["Ga", 0.1709, 0.8292, 0.5558], ["Ga", 0.9999, 0.9991, 0.5465], ["Ga", 0.1662, 0.3351, 0.5556], ["Ga", 0.3361, 0.6665, 0.5525], ["Ga", 0.3278, 0.1567, 0.5568], ["Ga", 0.4981, 0.5003, 0.5536], ["Ga", 0.6577, 0.8243, 0.5523], ["Ga", 0.5005, 0.9981, 0.5573], ["Ga", 0.6686, 0.334, 0.547], ["Ga", 0.8317, 0.6761, 0.553], ["Ga", 0.8363, 0.1664, 0.5551], ["N", 0.167, 0.6654, 0.5407], ["N", 0.334, 0.9971, 0.5423], ["N", 0.1683, 0.1685, 0.5418], ["N", 0.3318, 0.4962, 0.5408], ["N", 0.4991, 0.8366, 0.5403], ["N", 0.4959, 0.3281, 0.5422], ["N", 0.6629, 0.6615, 0.5391], ["N", 0.8295, 0.9939, 0.5405], ["N", 0.6665, 0.165, 0.5413], ["N", 0.8369, 0.5057, 0.5426], ["N", 0.0066, 0.8341, 0.5407], ["N", 0.0019, 0.3347, 0.5409], ["Ga", 0.1666, 0.6664, 0.5029], ["Ga", 0.3338, 0.999, 0.5038], ["Ga", 0.1693, 0.1699, 0.5024], ["Ga", 0.3325, 0.4996, 0.5027], ["Ga", 0.4992, 0.8342, 0.5025], ["Ga", 0.4974, 0.3326, 0.5026], ["Ga", 0.6658, 0.666, 0.5017], ["Ga", 0.831, 0.9993, 0.5019], ["Ga", 0.6659, 0.1635, 0.5025], ["Ga", 0.8367, 0.5026, 0.5026], ["Ga", 0.002, 0.832, 0.5019], ["Ga", 0.001, 0.3343, 0.5032], ["N", 0.0, 0.5, 0.4898], ["N", 0.1667, 0.8333, 0.4898], ["N", 0.0, 0.0, 0.4898], ["N", 0.1667, 0.3333, 0.4898], ["N", 0.3333, 0.6667, 0.4898], ["N", 0.3333, 0.1667, 0.4898], ["N", 0.5, 0.5, 0.4898], ["N", 0.6667, 0.8333, 0.4898], ["N", 0.5, 0.0, 0.4898], ["N", 0.6667, 0.3333, 0.4898], ["N", 0.8333, 0.6667, 0.4898], ["N", 0.8333, 0.1667, 0.4898], ["Ga", 0.0, 0.5, 0.4512], ["Ga", 0.1667, 0.8333, 0.4512], ["Ga", 0.0, 0.0, 0.4512], ["Ga", 0.1667, 0.3333, 0.4512], ["Ga", 0.3333, 0.6667, 0.4512], ["Ga", 0.3333, 0.1667, 0.4512], ["Ga", 0.5, 0.5, 0.4512], ["Ga", 0.6667, 0.8333, 0.4512], ["Ga", 0.5, 0.0, 0.4512], ["Ga", 0.6667, 0.3333, 0.4512], ["Ga", 0.8333, 0.6667, 0.4512], ["Ga", 0.8333, 0.1667, 0.4512], ["N", 0.1667, 0.6667, 0.4385], ["N", 0.3333, 1.0, 0.4385], ["N", 0.1667, 0.1667, 0.4385], ["N", 0.3333, 0.5, 0.4385], ["N", 0.5, 0.8333, 0.4385], ["N", 0.5, 0.3333, 0.4385], ["N", 0.6667, 0.6667, 0.4385], ["N", 0.8333, 1.0, 0.4385], ["N", 0.6667, 0.1667, 0.4385], ["N", 0.8333, 0.5, 0.4385], ["N", 0.0, 0.8333, 0.4385], ["N", 1.0, 0.3333, 0.4385], ["Ga", 0.1667, 0.6667, 0.3999], ["Ga", 0.3333, 1.0, 0.3999], ["Ga", 0.1667, 0.1667, 0.3999], ["Ga", 0.3333, 0.5, 0.3999], ["Ga", 0.5, 0.8333, 0.3999], ["Ga", 0.5, 0.3333, 0.3999], ["Ga", 0.6667, 0.6667, 0.3999], ["Ga", 0.8333, 1.0, 0.3999], ["Ga", 0.6667, 0.1667, 0.3999], ["Ga", 0.8333, 0.5, 0.3999], ["Ga", 0.0, 0.8333, 0.3999], ["Ga", 1.0, 0.3333, 0.3999], ["N", 0.0, 0.5, 0.3873], ["N", 0.1667, 0.8333, 0.3873], ["N", 0.0, 0.0, 0.3873], ["N", 0.1667, 0.3333, 0.3873], ["N", 0.3333, 0.6667, 0.3873], ["N", 0.3333, 0.1667, 0.3873], ["N", 0.5, 0.5, 0.3873], ["N", 0.6667, 0.8333, 0.3873], ["N", 0.5, 0.0, 0.3873], ["N", 0.6667, 0.3333, 0.3873], ["N", 0.8333, 0.6667, 0.3873], ["N", 0.8333, 0.1667, 0.3873], ["Ga", 0.0, 0.5, 0.3487], ["Ga", 0.1667, 0.8333, 0.3487], ["Ga", 0.0, 0.0, 0.3487], ["Ga", 0.1667, 0.3333, 0.3487], ["Ga", 0.3333, 0.6667, 0.3487], ["Ga", 0.3333, 0.1667, 0.3487], ["Ga", 0.5, 0.5, 0.3487], ["Ga", 0.6667, 0.8333, 0.3487], ["Ga", 0.5, 0.0, 0.3487], ["Ga", 0.6667, 0.3333, 0.3487], ["Ga", 0.8333, 0.6667, 0.3487], ["Ga", 0.8333, 0.1667, 0.3487], ["N", 0.1667, 0.6667, 0.336], ["N", 0.3333, 1.0, 0.336], ["N", 0.1667, 0.1667, 0.336], ["N", 0.3333, 0.5, 0.336], ["N", 0.5, 0.8333, 0.336], ["N", 0.5, 0.3333, 0.336], ["N", 0.6667, 0.6667, 0.336], ["N", 0.8333, 1.0, 0.336], ["N", 0.6667, 0.1667, 0.336], ["N", 0.8333, 0.5, 0.336], ["N", 0.0, 0.8333, 0.336], ["N", 1.0, 0.3333, 0.336], ["H", 0.3333, 1.0, 0.3159], ["H", 0.1667, 0.1667, 0.3159], ["H", 0.3333, 0.5, 0.3159], ["H", 0.5, 0.8333, 0.3159], ["H", 0.6667, 0.6667, 0.3159], ["H", 0.6667, 0.1667, 0.3159], ["H", 0.8333, 0.5, 0.3159], ["H", 0.0, 0.8333, 0.3159], ["H", 1.0, 0.3333, 0.3159], ["Ga", 0.0085, 0.5046, 0.0047], ["Ga", 0.165, 0.8236, 0.9979], ["Ga", 0.0022, 0.9967, 0.9975], ["Ga", 0.1733, 0.3388, 0.0007], ["Ga", 0.3562, 0.6708, 1.0], ["Ga", 0.3314, 0.1706, 0.9979], ["Ga", 0.5045, 0.5283, 0.9985], ["Ga", 0.6495, 0.8195, 0.9997], ["Ga", 0.4919, 0.9999, 0.9997], ["Ga", 0.6674, 0.3358, 0.0054], ["Ga", 0.8298, 0.6691, 0.9989], ["Ga", 0.8243, 0.1551, 0.9988], ["N", 0.1794, 0.6654, 0.0129], ["N", 0.325, 0.0018, 0.0117], ["N", 0.1642, 0.1666, 0.012], ["N", 0.3318, 0.4971, 0.0151], ["N", 0.5018, 0.8458, 0.015], ["N", 0.5014, 0.3434, 0.0098], ["N", 0.6727, 0.6693, 0.0151], ["N", 0.8301, 0.9903, 0.0109], ["N", 0.6645, 0.1676, 0.0125], ["N", 0.8385, 0.5026, 0.0122], ["N", 0.0016, 0.8312, 0.0115], ["N", 0.9965, 0.3291, 0.0111], ["Ga", 0.171, 0.6689, 0.0514], ["Ga", 0.3317, 1.0, 0.0502], ["Ga", 0.1658, 0.1657, 0.0505], ["Ga", 0.3333, 0.5001, 0.0521], ["Ga", 0.5006, 0.8348, 0.052], ["Ga", 0.4975, 0.3352, 0.0506], ["Ga", 0.6671, 0.6672, 0.052], ["Ga", 0.8327, 0.9965, 0.0499], ["Ga", 0.666, 0.1643, 0.0514], ["Ga", 0.8343, 0.5024, 0.052], ["Ga", 0.0004, 0.8338, 0.0501], ["Ga", 0.9997, 0.3313, 0.051], ["N", 0.0, 0.5, 0.0639], ["N", 0.1667, 0.8333, 0.0639], ["N", 0.0, 0.0, 0.0639], ["N", 0.1667, 0.3333, 0.0639], ["N", 0.3333, 0.6667, 0.0639], ["N", 0.3333, 0.1667, 0.0639], ["N", 0.5, 0.5, 0.0639], ["N", 0.6667, 0.8333, 0.0639], ["N", 0.5, 0.0, 0.0639], ["N", 0.6667, 0.3333, 0.0639], ["N", 0.8333, 0.6667, 0.0639], ["N", 0.8333, 0.1667, 0.0639], ["Ga", 0.0, 0.5, 0.1025], ["Ga", 0.1667, 0.8333, 0.1025], ["Ga", 0.0, 0.0, 0.1025], ["Ga", 0.1667, 0.3333, 0.1025], ["Ga", 0.3333, 0.6667, 0.1025], ["Ga", 0.3333, 0.1667, 0.1025], ["Ga", 0.5, 0.5, 0.1025], ["Ga", 0.6667, 0.8333, 0.1025], ["Ga", 0.5, 0.0, 0.1025], ["Ga", 0.6667, 0.3333, 0.1025], ["Ga", 0.8333, 0.6667, 0.1025], ["Ga", 0.8333, 0.1667, 0.1025], ["N", 0.1667, 0.6667, 0.1151], ["N", 0.3333, 1.0, 0.1151], ["N", 0.1667, 0.1667, 0.1151], ["N", 0.3333, 0.5, 0.1151], ["N", 0.5, 0.8333, 0.1151], ["N", 0.5, 0.3333, 0.1151], ["N", 0.6667, 0.6667, 0.1151], ["N", 0.8333, 1.0, 0.1151], ["N", 0.6667, 0.1667, 0.1151], ["N", 0.8333, 0.5, 0.1151], ["N", 0.0, 0.8333, 0.1151], ["N", 1.0, 0.3333, 0.1151], ["Ga", 0.1667, 0.6667, 0.1538], ["Ga", 0.3333, 1.0, 0.1538], ["Ga", 0.1667, 0.1667, 0.1538], ["Ga", 0.3333, 0.5, 0.1538], ["Ga", 0.5, 0.8333, 0.1538], ["Ga", 0.5, 0.3333, 0.1538], ["Ga", 0.6667, 0.6667, 0.1538], ["Ga", 0.8333, 1.0, 0.1538], ["Ga", 0.6667, 0.1667, 0.1538], ["Ga", 0.8333, 0.5, 0.1538], ["Ga", 0.0, 0.8333, 0.1538], ["Ga", 1.0, 0.3333, 0.1538], ["N", 0.0, 0.5, 0.1664], ["N", 0.1667, 0.8333, 0.1664], ["N", 0.0, 0.0, 0.1664], ["N", 0.1667, 0.3333, 0.1664], ["N", 0.3333, 0.6667, 0.1664], ["N", 0.3333, 0.1667, 0.1664], ["N", 0.5, 0.5, 0.1664], ["N", 0.6667, 0.8333, 0.1664], ["N", 0.5, 0.0, 0.1664], ["N", 0.6667, 0.3333, 0.1664], ["N", 0.8333, 0.6667, 0.1664], ["N", 0.8333, 0.1667, 0.1664], ["Ga", 0.0, 0.5, 0.205], ["Ga", 0.1667, 0.8333, 0.205], ["Ga", 0.0, 0.0, 0.205], ["Ga", 0.1667, 0.3333, 0.205], ["Ga", 0.3333, 0.6667, 0.205], ["Ga", 0.3333, 0.1667, 0.205], ["Ga", 0.5, 0.5, 0.205], ["Ga", 0.6667, 0.8333, 0.205], ["Ga", 0.5, 0.0, 0.205], ["Ga", 0.6667, 0.3333, 0.205], ["Ga", 0.8333, 0.6667, 0.205], ["Ga", 0.8333, 0.1667, 0.205], ["N", 0.1667, 0.6667, 0.2176], ["N", 0.3333, 1.0, 0.2176], ["N", 0.1667, 0.1667, 0.2176], ["N", 0.3333, 0.5, 0.2176], ["N", 0.5, 0.8333, 0.2176], ["N", 0.5, 0.3333, 0.2176], ["N", 0.6667, 0.6667, 0.2176], ["N", 0.8333, 1.0, 0.2176], ["N", 0.6667, 0.1667, 0.2176], ["N", 0.8333, 0.5, 0.2176], ["N", 0.0, 0.8333, 0.2176], ["N", 1.0, 0.3333, 0.2176], ["H", 0.3333, 1.0, 0.2378], ["H", 0.1667, 0.1667, 0.2378], ["H", 0.3333, 0.5, 0.2378], ["H", 0.5, 0.8333, 0.2378], ["H", 0.6667, 0.6667, 0.2378], ["H", 0.6667, 0.1667, 0.2378], ["H", 0.8333, 0.5, 0.2378], ["H", 0.0, 0.8333, 0.2378], ["H", 1.0, 0.3333, 0.2378], ["O", 0.7054, 0.5164, 0.6204], ["O", 0.7297, 0.0775, 0.8557], ["O", 0.3059, 0.8388, 0.8534], ["Ca", 0.7699, 0.9181, 0.7508], ["O", 0.8693, 0.5809, 0.7008], ["Ca", 0.3633, 0.2977, 0.8882], ["O", 0.3074, 0.2188, 0.7123], ["Ca", 0.6951, 0.7067, 0.7986], ["Ca", 0.6909, 0.1798, 0.6184], ["Ca", 0.7324, 0.0536, 0.8095], ["Ca", 0.467, 0.4109, 0.7318], ["O", 0.7296, 0.3085, 0.9294], ["N", 0.1675, 0.2218, 0.8063], ["O", 0.4693, 0.9898, 0.9648], ["O", 0.9423, 0.555, 0.7688], ["O", 0.2038, 0.2969, 0.8637], ["O", 0.3266, 0.2, 0.9615], ["Ca", 0.119, 0.3994, 0.8391], ["N", 0.1312, 0.0627, 0.7611], ["Ca", 0.3148, 0.9748, 0.6239], ["Ca", 0.1281, 0.7843, 0.6813], ["Ca", 0.7242, 0.6013, 0.6623], ["Al", 0.9402, 0.8551, 0.8351], ["Ca", 0.2587, 0.0184, 0.7305], ["O", 0.2107, 0.8418, 0.8002], ["O", 0.96, 0.7447, 0.6493], ["N", 0.4627, 0.4603, 0.9236], ["Ca", 0.1893, 0.9351, 0.8731], ["Al", 0.024, 0.061, 0.7888], ["Al", 0.3262, 0.7125, 0.6732], ["O", 0.506, 0.1633, 0.6415], ["Ca", 0.699, 0.8673, 0.6787], ["O", 0.507, 0.5065, 0.5895], ["O", 0.4752, 0.7153, 0.6852], ["N", 0.6939, 0.0069, 0.7155], ["Ca", 0.3229, 0.0671, 0.8023], ["O", 0.1845, 0.2107, 0.9218], ["O", 0.1992, 0.3684, 0.9646], ["O", 0.5496, 0.0972, 0.8016], ["O", 0.4064, 0.9615, 0.7505], ["O", 0.7593, 0.752, 0.8419], ["Al", 0.0003, 0.3293, 0.6027], ["O", 0.2529, 0.3758, 0.7545], ["O", 0.9576, 0.3186, 0.874], ["O", 0.9344, 0.8852, 0.801], ["N", 0.5006, 0.6765, 0.9757], ["O", 0.8951, 0.2945, 0.8188], ["Ca", 0.418, 0.8606, 0.7873], ["Al", 0.813, 0.2633, 0.8512], ["O", 0.9665, 0.3021, 0.6369], ["Ca", 0.7868, 0.6038, 0.8662], ["N", 0.7615, 0.2901, 0.6923], ["Ca", 0.3142, 0.8472, 0.9366], ["O", 0.3468, 0.3411, 0.6393], ["Ca", 0.1657, 0.1676, 0.6218], ["O", 0.0331, 0.0083, 0.9605], ["Ca", 0.9712, 0.1251, 0.8764], ["O", 0.5108, 0.0075, 0.5932], ["Al", 0.7162, 0.4119, 0.7054], ["O", 0.1692, 0.604, 0.692], ["Ca", 0.3486, 0.5149, 0.6205], ["Ca", 0.9055, 0.5097, 0.8142], ["Al", 0.3183, 0.3453, 0.9438], ["O", 0.8937, 0.0979, 0.7788], ["Al", 0.7731, 0.537, 0.7628], ["N", 0.1977, 0.9477, 0.9181], ["O", 0.0757, 0.796, 0.7252], ["O", 0.8929, 0.8436, 0.6909], ["Ca", 0.977, 0.7706, 0.9383], ["Al", 0.1975, 0.6636, 0.6047], ["O", 0.8326, 0.7339, 0.5872], ["N", 0.9552, 0.0244, 0.6421], ["Ca", 0.5735, 0.3055, 0.8219], ["Al", 0.8287, 0.1929, 0.711], ["Ca", 0.0393, 0.8089, 0.7703], ["Al", 0.8952, 0.7371, 0.7179], ["Ca", 0.0261, 0.5462, 0.729], ["O", 0.7097, 0.0367, 0.6474], ["O", 0.3088, 0.1401, 0.5924], ["O", 0.3576, 0.177, 0.8449], ["O", 0.514, 0.869, 0.9128], ["O", 0.9567, 0.3086, 0.7347], ["N", 0.0521, 0.0119, 0.8528], ["Ca", 0.933, 0.6429, 0.6121], ["Ca", 0.3853, 0.2362, 0.6725], ["O", 0.1654, 0.8, 0.592], ["O", 0.9582, 0.2032, 0.6866], ["O", 0.0083, 0.7343, 0.8415], ["O", 0.364, 0.886, 0.6855], ["O", 0.4258, 0.2549, 0.774], ["Ca", 0.4634, 0.8454, 0.7213], ["Ca", 0.0082, 0.2025, 0.9455], ["Ca", 0.5765, 0.0836, 0.6771], ["O", 0.7864, 0.6462, 0.9645], ["O", 0.6763, 0.3965, 0.7402], ["O", 0.3383, 0.6662, 0.5881], ["Al", 0.1903, 0.0709, 0.9394], ["N", 0.7943, 0.7041, 0.7489], ["Ca", 0.514, 0.8322, 0.6184], ["O", 0.6383, 0.7179, 0.6344], ["Al", 0.663, 0.6455, 0.6048], ["O", 0.7057, 0.5031, 0.7956], ["O", 0.1391, 0.5834, 0.821], ["O", 0.5813, 0.4288, 0.6908], ["Al", 0.9997, 0.9147, 0.66], ["O", 0.6085, 0.8428, 0.7848], ["O", 0.8468, 0.6127, 0.9078], ["Al", 0.1969, 0.1767, 0.8397], ["Ca", 0.5395, 0.6918, 0.9313], ["Ca", 0.5176, 0.9164, 0.8701], ["O", 0.161, 0.3346, 0.5926], ["Ca", 0.1132, 0.2214, 0.7224], ["Al", 0.2613, 0.2467, 0.7734], ["Ca", 0.5812, 0.1765, 0.7592], ["N", 0.8534, 0.1652, 0.5906], ["Ca", 0.9837, 0.424, 0.6729], ["O", 0.633, 0.7905, 0.5871], ["Al", 0.9003, 0.1399, 0.6544], ["Ca", 0.823, 0.9505, 0.6071], ["Ca", 0.6383, 0.0877, 0.9367], ["Ca", 0.87, 0.4255, 0.8979], ["N", 0.7456, 0.3844, 0.8547], ["Al", 0.1735, 0.7482, 0.8299], ["O", 0.1301, 0.7488, 0.9649], ["Ca", 0.4985, 0.3237, 0.6142], ["Ca", 0.6722, 0.4693, 0.936], ["N", 0.2781, 0.7023, 0.6376], ["Ca", 0.0265, 0.3306, 0.7771], ["O", 0.1869, 0.003, 0.6586], ["O", 0.8105, 0.1248, 0.9638], ["N", 0.0266, 0.5042, 0.5939]]}, "definitions": "The barrier for holes is the channel's valence edge less the insulator's, and that for electrons is the insulator's conduction edge less the channel's. By our own rule, the glass's valence edge passes over one filled level for every 20 anions, which in oxides usually puts it 0.2 to 0.7 eV under the highest, and with nitrogen can put it further. Its conduction edge passes over up to as many empty levels that are spread over fewer than ten atoms.", "run_times": ["r²SCAN and HSE06 on the channel's crystal (4 atoms): 11 s on 16 vCPUs (Intel Xeon).", "melt, quench and vibrations of the glass with PET-MAD, 6 runs (117 atoms): 1,423 to 1,613 s each on 4 vCPUs (AMD EPYC).", "r²SCAN relaxation of the glass in the DFT code, 6 runs (117 atoms): 205 to 832 s each on 16 vCPUs (AMD EPYC, Intel Xeon).", "levels of the glass in the DFT code, once with HSE06 and twice with dielectric-dependent PBE0, 6 runs (117 atoms): 397 to 1,168 s each on 16 vCPUs (Intel Xeon).", "melt and quench of the insulator on the channel with PET-MAD, 10 runs (299 atoms): 683 to 2,043 s each on 16 vCPUs (AMD EPYC).", "r²SCAN relaxation of the stack in the DFT code, 10 runs (389 atoms): 645 to 1,623 s each on 16 vCPUs (AMD EPYC, Intel Xeon)."]}